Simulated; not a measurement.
{"formula": "LaIn3Bi2", "space_group": "C2/c", "property": "band gap", "method": {"name": "HSE06, without phonons or spin–orbit coupling, but for the values that name the coupling", "program": "dft", "known_error": "In our tests HSE06 closed several narrow gaps, of up to 0.3 eV, and an optical one of 0.75 eV. A zero can also be false where the real crystal has a lower symmetry."}, "caution": "The crystal's structure or ground state is in some doubt; see the notes after the results.", "structure": {"cell": {"a": 6.713, "b": 11.604, "c": 8.927, "beta": 91.77}, "sites": [["La", "4e", 0, 0.1069, 0.25], ["In", "4e", 0, 0.6047, 0.25], ["In", "8f", 0.2454, 0.3682, 0.0692], ["Bi", "8f", 0.2273, 0.3733, 0.4081]], "relaxed_in": "r²SCAN+rVV10", "starting_structure": "a calculated one from the Alexandria database"}, "values": {"band_gap_eV": 0.0, "band_gap_with_spin_orbit_eV": 0.0}, "ground_state": {"method": "r²SCAN+rVV10", "program": "dft", "energy_above_hull_meV_per_atom": 78, "band_gap_eV": 0.0, "band_gap_with_spin_orbit_eV": 0.0, "magnetic_order": "none"}, "notes_on_the_results": {"notes": ["When HSE06 is made self-consistent with spin–orbit coupling, there is still no gap.", "The remaining notes are on the crystal's structure and ground state.", "Started from a learned potential's guess instead, DFT relaxes the crystal into another form, with space group C2/c and 28.77 Å³ per atom, which is 14 meV per atom lower, and which the energy above the hull doesn't count."]}, "run_times": {"this_property": ["HSE06 single point with band energies (12 atoms, 48 k-points, bands at 14 k-points): 64 s on 16 vCPUs (Intel Xeon).", "r²SCAN+SOC single point with band energies (12 atoms, 81 k-points, with a search for the band edges over many further k-points): 75 s on 16 vCPUs (AMD EPYC).", "HSE06+SOC single point with band energies (12 atoms, 48 k-points, bands at 5 k-points): 6.7 min on 32 vCPUs (Intel Xeon).", "r²SCAN single point (12 atoms, 24 k-points): 13 s on 4 vCPUs (Intel Xeon).", "r²SCAN single point (12 atoms, 240 k-points): 19 s on 16 vCPUs (Intel Xeon).", "r²SCAN single point with band energies (12 atoms, 144 k-points, bands at 203 k-points): 12 s on 16 vCPUs (AMD EPYC).", "Together these used 4.3 vCPU-hours."]}}